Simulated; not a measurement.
{"formula": "CuCoMnO4", "space_group": "C222_1", "property": "Bader charges", "method": {"name": "r²SCAN+U (U = 3 eV on Cu, 2.3 eV on Co and 1.7 eV on Mn), with Bader's analysis of the density", "program": "our DFT code", "known_error": "In our tests on over 100 crystals, our DFT code's and VASP's mean charges of an element differed by 0.01 e in the median, and by about 0.3 e at most, in perchlorates, where our DFT code's match a calculation with all the electrons."}, "notes": ["A Bader charge is not an oxidation state: in a salt it's usually smaller, and in an alloy it also counts how the atoms share the space.", "Our own script averages the atoms' charges, and gives any maximum of the density on a bond between two like atoms of a non-metal or metalloid to those atoms.", "The remaining notes are on the crystal's structure and ground state.", "In our tests on ten oxides and oxychlorides of divalent Cu, the gap in r²SCAN with a U missed measured ones by 0.4 eV on average, and was from 1.0 too narrow to 0.4 too wide.", "r²SCAN+U can choose the wrong magnetic order, or give one to a crystal that really has none.", "Where Cu is beyond divalent, the gap and the moments can be false: r²SCAN with a U gave both to LaCuO₃, whose films are paramagnetic metals (Wang et al., arXiv:2504.07369, 2025).", "With a U, an order of the d orbitals can distort a crystal far more than it really does."], "structure": {"cell": {"a": 8.165, "b": 8.683, "c": 8.12}, "sites": [["Cu", "8c", 0.1234, 0.1284, 0.1234], ["Co", "4a", 0.7628, 0, 0], ["Co", "4b", 0, 0.7412, 0.25], ["Mn", "8c", 0.1274, 0.3793, 0.3726], ["O", "8c", 0.1094, 0.3895, 0.1429], ["O", "8c", 0.114, 0.1582, 0.372], ["O", "8c", 0.1347, 0.3969, 0.6094], ["O", "8c", 0.1446, 0.129, 0.878]], "relaxed_in": "r²SCAN+U (U = 3 eV on Cu, 2.3 eV on Co and 1.7 eV on Mn)", "starting_structure": "a calculated one from the Open Quantum Materials Database"}, "values": {"mean_charges_e": {"Cu": 1.23, "Co": 1.4, "Mn": 2.0, "O": -1.16}, "mean_basin_volumes_Å3": {"Cu": 8.8, "Co": 11.0, "Mn": 6.7, "O": 11.4}}, "ground_state": {"method": "r²SCAN+U", "program": "our DFT code", "energy_above_hull_meV_per_atom": 24, "magnetic_order": "antiferromagnetic"}, "notes_on_the_results": {"notes": ["The remaining notes are on the crystal's structure and ground state.", "The crystal's relaxation began in space group P4_122 with 28 atoms in the primitive cell, and didn't keep that symmetry."]}, "run_times": {"this_property": ["Our DFT code, r²SCAN+U single point with Bader charges (28 atoms, 150 k-points, spin-polarised): 12 min on 16 vCPUs (Intel Xeon)."]}}